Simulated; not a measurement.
{"molecule": "IrFCl3", "what": "The cross section and rate for the ionisation of trichlorofluoroiridium by electrons, with its polarisability, in the gas", "formula": "Cl3FIr", "about": "Each species is calculated as one molecule in vacuum, in its lowest form found. Molecules are chosen to fill series, and some have never been made.", "series": ["The ions of MFCl3, in the gas", "The ions of IrCl3X, in the gas", "The ions of IrF₄₋ₙClₙ, in the gas", "The ions of IrFClₙ, in the gas"], "method": {"structure": "The lowest form found of the neutral, a quartet, from starts that the learned potential OrbMol-v2 proposed. It was relaxed in ωB97X-D3(BJ), in PySCF.", "cross_section": "The binary-encounter-Bethe (BEB) model of Kim and Rudd (Phys. Rev. A 50, 3954), a formula with no fitted constant, on the binding and kinetic energies of Hartree–Fock orbitals from PySCF 2.15.1. Those are in def2-TZVP. The level with the largest share (70%) of the orbital that ωB97X-D3(BJ)'s ion lacks is moved to ωB97M-V's vertical ionisation energy, as is any that lies above that, and the others keep Hartree–Fock's energies, which are often too deep. The rates depend strongly on those levels, so they're rougher than the peak. It's the total over all the ions that a collision gives, but leaves out excitation followed by autoionisation. Orbitals of like energies are listed together. Atoms beyond Ne have that basis uncontracted, and SBKJC core potentials, after Huo and Kim (Chem. Phys. Lett. 319, 576). Ionisation from those cores is left out.", "on_G₀W₀'s_levels": "The same sum, on ωB97X-D3(BJ)'s orbitals in that basis, with their binding energies from PySCF's G₀W₀ (density-fitted, by analytic continuation), and with no level moved. Each estimates a band of the photoelectron spectrum, without spin–orbit coupling, though beyond about 20 eV a real band often breaks up into satellites. Levels that DFT puts deeper than 40 eV only keep DFT's energies, and are marked so. A level's make-up is Löwdin's, in the free atoms' orbitals. Each spin has levels of its own, which only roughly stand for the ion's multiplets.", "dipole_and_polarisability": "ωB97M-V without its VV10 term, in PySCF, with all electrons in x2c-TZVPPall and diffuse functions. The polarisability is the electronic part alone, from the dipole in small static fields."}, "checks_against_measurements": ["On 1 measured peak cross section of a transition metal's compound, BEB on Hartree–Fock's levels is off by 0.30 Å² (2.0%), but that is too few to judge. BEB on G₀W₀'s levels is off by 9.7%.", "The rates, and the cross sections away from the peak, aren't checked.", "On 23 measured first photoelectron bands of transition metals' compounds (mostly closed shells), G₀W₀ is off by a mean of 0.25 eV (2.6%) and at most 0.7 eV, which passes the limit of 5% that was set beforehand. Their deeper levels aren't checked.", "On 16 measured polarisabilities (of hydrides, halides, three metallocenes and OsO4), ωB97M-V is off by a mean of 0.31 Å³ (3.6%), which passes the limit of 6% that was set beforehand, as do its trends. It had no case like this one, so this counts as unchecked."], "doubts": ["Some of these results are doubtful; see the notes after them."], "vertical_ionisation_energy_eV": {"ωB97M-V": 10.95, "PBE0-D3(BJ)": 10.68, "r²SCAN-D4": 10.3, "B2GP-PLYP-D3(BJ)": 10.95, "CCSD(T)": 10.8}, "Hartree–Fock_orbitals_[binding_eV,kinetic_eV,electrons]": [[12.3, 27.1, 1], [12.8, 26.1, 2], [13.0, 32.5, 1, "moved to the ionisation energy"], [13.1, 25.7, 1], [13.4, 31.6, 2], [13.7, 27.7, 1], [13.9, 34.6, 1], [14.1, 24.1, 2], [14.2, 27.1, 1], [14.2, 48.1, 1], [14.3, 33.6, 1], [15.3, 27.8, 1], [15.3, 34.9, 1], [15.7, 39.4, 1], [15.9, 53.9, 1], [17.3, 76.6, 3], [17.8, 35.0, 1], [18.2, 68.5, 1], [19.0, 42.0, 1], [19.5, 57.5, 1], [19.8, 69.6, 1], [20.5, 65.6, 2], [21.4, 59.0, 1], [30.1, 16.3, 3], [30.9, 15.4, 1], [31.0, 16.4, 2], [42.6, 105.2, 2], [69.7, 61.3, 3], [75.6, 60.7, 3], [118.4, 46.6, 1], [122.7, 45.8, 1], [715.5, 1013.4, 2]], "BEB_cross_section_Å²": {"12 eV": 0.0554, "15 eV": 0.896, "20 eV": 3.71, "30 eV": 8.18, "50 eV": 12.2, "70 eV": 13.3, "100 eV": 13.2, "200 eV": 10.9, "500 eV": 6.56, "1000 eV": 4.03}, "its_peak": {"eV": 82, "Å²": 13.4}, "BEB_rate_coefficient_for_Maxwellian_electrons_m³_per_s": {"kT = 2 eV": {"value": 1.3e-16, "with_the_methods'_highest_and_lowest_ionisation_energies": [1.3e-16, 1.4e-16]}, "kT = 3 eV": {"value": 1.5e-15, "with_the_methods'_highest_and_lowest_ionisation_energies": [1.5e-15, 1.6e-15]}, "kT = 5 eV": {"value": 1.3e-14, "with_the_methods'_highest_and_lowest_ionisation_energies": [1.3e-14, 1.3e-14]}, "kT = 10 eV": {"value": 7.9e-14, "with_the_methods'_highest_and_lowest_ionisation_energies": [7.9e-14, 8e-14]}}, "on_G₀W₀'s_levels": {"G₀W₀_levels_[binding_eV,kinetic_eV,electrons,make-up]": [[11.3, 41.0, 2, "74% Cl 3p, 26% Ir 5d"], [11.3, 49.8, 1, "71% Ir 5d"], [11.4, 28.5, 1, "97% Cl 3p"], [11.6, 51.5, 1, "57% Cl 3p, 31% Ir 5d"], [11.8, 28.3, 1, "91% Cl 3p"], [12.0, 27.3, 1, "95% Cl 3p"], [12.0, 31.5, 1, "92% Cl 3p"], [12.3, 49.5, 1, "64% Ir 5d"], [12.6, 28.6, 1, "94% Cl 3p"], [12.6, 45.4, 1, "70% Cl 3p, 26% F 2p"], [12.9, 30.5, 2, "82% Cl 3p"], [13.0, 44.7, 1, "72% Cl 3p, 22% F 2p"], [13.2, 30.4, 1, "63% Cl 3p, 37% Ir 5d"], [13.9, 36.6, 1, "74% Cl 3p, 20% F 2p"], [14.2, 45.1, 2, "64% Cl 3p, 30% F 2p"], [14.2, 50.8, 1, "51% Cl 3p, 36% F 2p"], [14.4, 57.6, 1, "50% F 2p, 42% Cl 3p"], [14.8, 69.2, 1, "71% F 2p, 22% Ir 5d"], [15.0, 46.8, 1, "74% Ir 5d, 26% Cl 3p"], [15.7, 52.2, 1, "43% F 2p, 30% Ir 5d"], [15.8, 32.5, 1, "59% Cl 3p, 25% Ir 5d"], [16.2, 64.4, 1, "50% Ir 5d, 44% F 2p"], [16.3, 35.2, 1, "54% Cl 3p, 29% Ir 5d"], [16.9, 52.7, 1, "60% Ir 5d, 23% F 2p"], [17.0, 65.5, 1, "51% F 2p, 25% Ir 5d"], [17.5, 64.1, 1, "45% F 2p, 30% Ir 5d"], [25.4, 16.5, 3, "96% Cl 3s"], [26.1, 16.2, 3, "85% Cl 3s"], [35.9, 106.4, 2, "92% F 2s"], [63.0, 61.2, 3, "99% Ir 5p", "DFT's"], [65.1, 61.0, 3, "99% Ir 5p", "DFT's"], [107.4, 47.0, 2, "99% Ir 5s", "DFT's"], [674.0, 1012.9, 2, "100% F 1s", "DFT's"]], "BEB_cross_section_Å²": {"12 eV": 0.142, "15 eV": 1.83, "20 eV": 5.57, "30 eV": 10.8, "50 eV": 15.2, "70 eV": 16.3, "100 eV": 16.0, "200 eV": 12.9, "500 eV": 7.72, "1000 eV": 4.71}, "its_peak": {"eV": 78, "Å²": 16.3}, "BEB_rate_coefficient_for_Maxwellian_electrons_m³_per_s": {"kT = 2 eV": 2.4e-16, "kT = 3 eV": 2.5e-15, "kT = 5 eV": 1.9e-14, "kT = 10 eV": 1.1e-13}, "agreement": "Its first level, at 11.26 eV, is within 1% of ωB97M-V's vertical ionisation energy without its spin–orbit shift. Its peak is 22% above that on Hartree–Fock's levels, and its rate at kT = 3 eV is 67% above theirs."}, "in_ωB97M-V": {"dipole_moment_D": 1.27, "mean_polarisability_Å³": 14.0}, "atoms_in_ωB97X-D3(BJ)_Å": "Ir 0.000 0.000 0.000; F -1.751 0.412 -0.500; Cl -0.219 1.430 1.668; Cl 2.067 -0.449 0.558; Cl 0.057 -1.446 -1.668", "notes_on_the_results": {"doubts": ["The spin–orbit shift, which is only rough for a transition metal's ions, is 0.32 eV for the vertical ionisation energy.", "In ωB97M-V, IrFCl3⁺ at the neutral's structure is a mixture of spins (⟨S²⟩ is 2.50, against 2.00 for a pure triplet), and no energy is corrected for that.", "In r²SCAN-D4, IrFCl3⁺ at the neutral's structure slid away from the electronic state that it started in."]}, "run_times": ["ωB97X-D3(BJ) relaxations of a neutral species, with its vibrations, and its single points in four functionals and with spin–orbit coupling, and its ions at that structure, its Hartree–Fock orbitals and its dipole in small fields, in PySCF (5 atoms): 2,169 s on 8 vCPUs (AMD EPYC).", "ωB97X-D3(BJ) single points of a neutral and its cation, with the neutral's Hartree–Fock orbitals and G0W0 levels, in PySCF (5 atoms): 151 s on 4 vCPUs (AMD EPYC)."]}